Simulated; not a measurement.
{"formula": "LaFe6Si6", "space_group": "P6/mmm", "property": "Bader charges", "method": {"name": "r²SCAN, with Bader's analysis of the density", "program": "our DFT code", "known_error": "In our tests on over 100 crystals, our DFT code's and VASP's mean charges of an element differed by 0.01 e in the median, and by about 0.3 e at most, in perchlorates, where our DFT code's match a calculation with all the electrons."}, "notes": ["Sites are numbered by element in the order of the structure's list, and are given only where an element's atoms differ by 0.05 e or more.", "A Bader charge is not an oxidation state: in a salt it's usually smaller, and in an alloy it also counts how the atoms share the space.", "Our own script averages the atoms' charges, and gives any maximum of the density on a bond between two like atoms of a non-metal or metalloid to those atoms.", "Electrons between the atoms, as in an electride, count as an atom's unless the density has a maximum there.", "The remaining notes are on the crystal's structure and ground state.", "r²SCAN puts the magnetic metals Cr, Fe and Co too low in energy beside many of their compounds, so one that has been made can seem unstable, most of all where that element is among its competing phases.", "r²SCAN can give a metal moments that are too large, or that the real one lacks, and can choose the wrong order."], "structure": {"cell": {"a": 5.041, "c": 8.015}, "sites": [["La", "1a", 0, 0, 0], ["Fe", "6i", 0.5, 0, 0.2552], ["Si", "2c", "1/3", "2/3", 0], ["Si", "2d", "1/3", "2/3", 0.5], ["Si", "2e", 0, 0, 0.355]], "relaxed_in": "r²SCAN", "starting_structure": "a guess, made by putting other elements into a known structure and scaling its cell"}, "values": {"mean_charges_e": {"La": 1.23, "Fe": 0.05, "Si": -0.26}, "charges_of_unlike_sites_e": {"Si1": -0.49, "Si2": -0.05, "Si3": -0.23}, "mean_basin_volumes_Å3": {"La": 17.7, "Fe": 11.5, "Si": 14.9}}, "ground_state": {"method": "r²SCAN", "program": "our DFT code", "energy_above_hull_meV_per_atom": 126, "magnetic_order": "antiferromagnetic"}, "run_times": {"this_property": ["Our DFT code, r²SCAN single point with Bader charges (13 atoms, 600 k-points, spin-polarised): 35 s on 16 vCPUs (AMD EPYC)."]}}